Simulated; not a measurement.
{"material": "amorphous SiO₂/largely crystalline HfO₂ with an oxide layer of 75% B and 25% Sn", "family": "dipole layers between amorphous silica and largely crystalline hafnia", "design": {"dopant": "Sn", "codopant": "B", "share": 75}, "added_cations_1e14_per_cm2": {"B": 5.44, "Sn": 1.81}, "method": "Learned potentials made this structure. NEP89 quenched the two films, and PET-MAD relaxed them, and then, with every mass set to 25 u, melted the middle of the stack at 5000 K, held it at 3200 K for 4.5 ps, cooled it to 1400 K in 9 ps and then to 100 K, and relaxed it. r²SCAN at 500 eV (PAW, Γ point, dipole correction) then relaxed it for up to 12 steps, towards 0.12 eV/Å. Atoms tagged 0 stayed where the potentials put them, and those tagged 2 moved as one body. The undoped stacks' and crystalline oxides' values were calculated beforehand in the DFT code, with the same PAW files. A threshold shift is the vacuum step of a blank, which is the same stack with a layer of HfO₂, less this stack's.", "check_against_measurements": "This method missed its check: for six elements, differences between mean shifts were 0.32 V off, where 0.25 was allowed and predicting no change gives 0.44. That supports a large change's direction, and not its size. The other quantities are unchecked. No measured shift was compared for B. No measured shift was compared for Sn.", "limits": "There is no silicon channel, gate metal or fixed charge, and the layer was put at the interface by hand. The potentials have no explicit long-range electrostatics. PET-MAD's energies favour large dipoles more than r²SCAN's do, so it probably exaggerates differences between layers. The slab's free faces can set its gap. The melt's height is fixed by an assumed volume for each oxide, which the added thickness mostly repeats.", "note": "This is one small glass. Its step scatters from glass to glass by 0.6 to 1.2 V, depending on the layer, so only the mean of many is a prediction. A state's shares are as the DFT code divides it among the atoms, and another division would give other shares.", "zero_of_the_shifts": "The blank only adds HfO₂ to HfO₂, which should shift nothing, yet its vacuum step lies 0.26 ± 0.05 V from that of the stack with no layer, for an unknown cause. So the zero of these shifts is unsure by about that much, and those from the blank were mostly more negative than the measured ones. This layer's mean shift is negative from the blank and positive from the stack with no layer, so the calculation doesn't show which way it moves a threshold.", "threshold_shift_of_all_cells_V": {"mean": -0.013, "standard_error": 0.08, "cells": 111, "mean_from_the_stack_with_no_layer": 0.24}, "left_out_of_the_mean_because": "the gap was under 0.2 eV", "r2SCAN": {"vacuum_step_hafnia_less_silica_eV": -1.797, "slab_gap_eV": 0.032, "highest_filled_state_shares": {"Si": 0.04, "O": 0.93, "Hf": 0.0, "Sn": 0.03, "B": 0.0}, "lowest_empty_state_shares": {"Si": 0.01, "O": 0.55, "Hf": 0.02, "Sn": 0.41, "B": 0.02}, "threshold_shift_V": 0.002, "largest_force_left_eV_per_angstrom": 0.929, "dopants": {"B": {"effective_coordination_number": 2.97, "oxygen_bond_angstrom": 1.37, "share_of_its_oxygens_on_Si": 0.56, "share_of_its_oxygens_on_Hf": 0.12}, "Sn": {"effective_coordination_number": 3.43, "oxygen_bond_angstrom": 1.95, "share_of_its_oxygens_on_Si": 0.0, "share_of_its_oxygens_on_Hf": 0.57}}, "Si_O_Si_bridges": 44, "oxygens_on_one_Si": 9, "O_O_bonds": 0}, "structure_from_the_learned_potentials": {"cell_angstrom": [10.5, 10.5, 29.0], "elements": "Si O O Si O O Si O O O O O O O O O O O Si Si O Si O O O O Si Si O O Si O O Si Si O Si O Si Si O O O O Si Si O O O O O O O Si Si O O O Si Si Si O O Si O O O Si O O O Si O O O O Hf O O O O Hf O O O O Hf O O O O O O Hf O Hf O O Hf O O O O Hf Hf Hf Hf Hf O Hf Hf Hf Hf O Hf Hf Hf O Hf O O O O Hf O Hf O O O O O O O O O O Hf O O Hf O Hf O O O O Sn O B O O O Sn O O O O B O B B O B B O", "tags": "001001101000110110010000100110111011001001111000011011011100100101110101111211211112112222121222212212221121211121221122111221112212122211222112111111111111111111111", "positions_angstrom": [[9.808, 4.388, 6.167], [6.827, 3.411, 7.961], [9.867, 10.001, 13.137], [0.954, 9.727, 6.615], [6.502, 7.398, 5.619], [4.997, 6.855, 9.998], [2.916, 4.459, 9.268], [2.878, 5.903, 8.523], [7.004, 6.844, 11.733], [0.759, 0.532, 5.629], [5.803, 4.938, 6.171], [9.678, 7.114, 7.623], [2.968, 7.038, 11.785], [3.448, 1.886, 11.653], [9.866, 4.404, 7.782], [2.945, 8.266, 9.43], [8.809, 1.452, 11.971], [4.779, 7.23, 7.456], [6.358, 0.833, 6.603], [8.427, 0.048, 12.636], [8.28, 4.0, 5.773], [10.03, 7.358, 6.06], [0.396, 3.266, 5.675], [7.738, 0.859, 7.502], [6.391, 4.706, 10.182], [0.888, 8.255, 5.934], [6.811, 3.658, 6.365], [8.242, 7.834, 11.487], [3.08, 9.829, 11.473], [4.859, 0.7, 7.319], [10.42, 4.045, 9.244], [0.928, 8.504, 11.395], [5.461, 3.086, 12.916], [3.263, 0.778, 7.753], [5.842, 3.462, 9.298], [2.993, 4.827, 10.846], [3.914, 7.117, 8.799], [10.159, 9.804, 7.637], [5.068, 1.941, 11.839], [6.037, 6.415, 6.814], [4.265, 3.652, 8.78], [1.41, 5.39, 12.503], [5.786, 2.217, 10.371], [1.52, 3.701, 9.005], [2.499, 8.396, 11.008], [0.844, 1.93, 6.48], [7.196, 6.24, 7.973], [6.655, 10.052, 5.622], [10.175, 5.834, 5.493], [0.989, 0.842, 10.791], [10.329, 5.147, 10.468], [2.39, 1.992, 7.043], [8.608, 7.593, 9.925], [2.589, 0.771, 10.84], [7.415, 8.677, 6.016], [7.8, 9.375, 11.678], [9.497, 2.861, 9.783], [3.191, 0.875, 9.336], [9.21, 0.554, 8.148], [8.287, 7.394, 8.391], [10.01, 1.688, 10.832], [6.299, 2.237, 5.758], [8.869, 8.301, 5.372], [0.154, 8.642, 12.819], [10.222, 1.77, 7.679], [9.451, 7.54, 12.559], [5.51, 0.558, 12.548], [5.845, 5.965, 11.044], [7.6, 8.695, 7.658], [9.252, 0.483, 9.747], [2.43, 9.941, 7.283], [0.133, 4.482, 11.974], [7.976, 0.136, 18.028], [2.617, 9.231, 15.951], [6.208, 5.416, 19.917], [6.225, 8.962, 23.617], [6.267, 4.099, 18.199], [4.604, 8.194, 17.654], [2.727, 8.965, 23.619], [9.743, 2.695, 19.845], [6.188, 7.944, 19.713], [9.719, 9.288, 18.386], [8.53, 4.172, 15.279], [4.472, 6.559, 21.615], [0.966, 5.178, 18.032], [8.056, 5.424, 18.054], [4.47, 2.562, 23.191], [9.723, 6.523, 23.576], [0.974, 9.284, 21.806], [2.724, 3.71, 23.628], [4.445, 5.453, 17.923], [6.221, 1.269, 23.562], [0.884, 8.097, 17.935], [2.724, 10.399, 22.085], [0.966, 1.314, 21.606], [6.226, 10.4, 22.089], [4.47, 1.309, 21.605], [9.722, 7.896, 19.816], [9.725, 10.403, 22.092], [9.725, 8.967, 23.624], [9.748, 5.402, 19.981], [4.475, 9.282, 21.8], [7.974, 1.313, 21.61], [4.475, 7.816, 23.195], [0.906, 1.477, 19.431], [7.956, 1.554, 19.483], [0.971, 2.561, 23.196], [2.884, 4.138, 18.0], [6.218, 3.71, 23.618], [1.011, 6.689, 19.438], [7.964, 6.792, 19.48], [9.637, 4.108, 18.359], [7.976, 7.816, 23.196], [6.349, 4.22, 16.218], [6.222, 5.15, 22.095], [2.722, 5.151, 22.101], [4.48, 6.762, 19.422], [2.56, 2.665, 19.402], [0.974, 7.818, 23.201], [9.722, 1.271, 23.566], [2.566, 3.357, 16.205], [2.788, 7.926, 19.561], [4.481, 0.127, 18.038], [9.724, 5.153, 22.102], [7.977, 6.562, 21.614], [2.705, 9.378, 18.143], [9.74, 0.114, 19.952], [6.223, 0.125, 19.965], [7.974, 4.036, 21.809], [7.978, 9.284, 21.803], [2.755, 5.428, 19.938], [2.724, 6.522, 23.572], [7.992, 8.194, 17.929], [2.72, 1.268, 23.557], [0.973, 4.037, 21.814], [6.227, 6.52, 23.566], [6.257, 9.413, 18.335], [2.672, 0.148, 19.915], [4.469, 4.033, 21.804], [7.972, 2.564, 23.196], [9.721, 3.712, 23.628], [4.445, 1.558, 19.45], [6.229, 2.622, 19.775], [0.97, 6.564, 21.618], [0.384, 2.922, 11.762], [5.08, 5.358, 12.337], [4.4, 8.126, 15.268], [5.281, 9.893, 14.653], [9.483, 3.987, 14.294], [1.223, 8.636, 14.096], [9.458, 4.67, 13.109], [6.642, 4.828, 13.986], [1.094, 2.165, 15.807], [0.338, 2.54, 17.617], [1.16, 0.376, 15.006], [7.399, 0.171, 13.893], [7.985, 2.929, 18.008], [5.714, 4.408, 13.108], [0.966, 0.074, 17.955], [2.467, 5.744, 11.723], [6.03, 0.03, 13.723], [4.582, 2.934, 17.989], [7.157, 4.382, 15.18], [1.65, 9.602, 15.022], [0.001, 3.128, 14.548]]}, "structure_after_r2SCAN": {"cell_angstrom": [10.5, 10.5, 29.0], "elements": "Si O O Si O O Si O O O O O O O O O O O Si Si O Si O O O O Si Si O O Si O O Si Si O Si O Si Si O O O O Si Si O O O O O O O Si Si O O O Si Si Si O O Si O O O Si O O O Si O O O O Hf O O O O Hf O O O O Hf O O O O O O Hf O Hf O O Hf O O O O Hf Hf Hf Hf Hf O Hf Hf Hf Hf O Hf Hf Hf O Hf O O O O Hf O Hf O O O O O O O O O O Hf O O Hf O Hf O O O O Sn O B O O O Sn O O O O B O B B O B B O", "tags": "001001101000110110010000100110111011001001111000011011011100100101110101111211211112112222121222212212221121211121221122111221112212122211222112111111111111111111111", "positions_angstrom": [[9.808, 4.388, 6.167], [6.827, 3.411, 7.961], [9.916, 9.815, 13.175], [0.954, 9.727, 6.615], [6.502, 7.398, 5.619], [4.964, 6.82, 10.018], [2.929, 4.463, 9.26], [2.878, 5.903, 8.523], [6.913, 6.877, 11.733], [0.759, 0.532, 5.629], [5.803, 4.938, 6.171], [9.678, 7.114, 7.623], [2.995, 7.048, 11.832], [3.458, 1.846, 11.638], [9.866, 4.404, 7.782], [2.94, 8.256, 9.431], [8.987, 1.405, 11.993], [4.779, 7.23, 7.456], [6.358, 0.833, 6.603], [8.554, 0.008, 12.615], [8.28, 4.0, 5.773], [10.03, 7.358, 6.06], [0.396, 3.266, 5.675], [7.738, 0.859, 7.502], [6.322, 4.653, 10.254], [0.888, 8.255, 5.934], [6.811, 3.658, 6.365], [8.182, 7.802, 11.451], [3.034, 9.781, 11.506], [4.859, 0.7, 7.319], [10.44, 4.046, 9.228], [0.878, 8.397, 11.291], [5.494, 3.049, 12.772], [3.263, 0.778, 7.753], [5.836, 3.443, 9.271], [3.072, 4.849, 10.841], [3.914, 7.117, 8.799], [10.159, 9.804, 7.637], [5.082, 1.902, 11.726], [6.037, 6.415, 6.814], [4.265, 3.652, 8.78], [1.457, 5.35, 12.492], [5.791, 2.149, 10.272], [1.537, 3.704, 9.005], [2.47, 8.363, 10.986], [0.844, 1.93, 6.48], [7.196, 6.24, 7.973], [6.655, 10.052, 5.622], [10.175, 5.834, 5.493], [1.009, 0.754, 10.751], [10.348, 5.139, 10.465], [2.39, 1.992, 7.043], [8.59, 7.58, 9.923], [2.606, 0.725, 10.826], [7.415, 8.677, 6.016], [7.829, 9.36, 11.692], [9.5, 2.861, 9.79], [3.228, 0.832, 9.342], [9.21, 0.554, 8.148], [8.287, 7.394, 8.391], [10.089, 1.658, 10.775], [6.299, 2.237, 5.758], [8.869, 8.301, 5.372], [0.095, 8.42, 12.711], [10.222, 1.77, 7.679], [9.37, 7.381, 12.482], [5.519, 0.492, 12.395], [5.786, 5.934, 11.078], [7.6, 8.695, 7.658], [9.26, 0.489, 9.745], [2.43, 9.941, 7.283], [0.211, 4.428, 11.927], [8.074, -1.033, 17.59], [2.848, 8.402, 15.519], [6.308, 4.175, 19.576], [6.288, 7.746, 23.241], [6.33, 2.876, 17.802], [5.437, 7.118, 16.29], [2.79, 7.749, 23.242], [9.814, 1.528, 19.435], [6.16, 6.716, 19.111], [9.79, 8.113, 18.029], [8.614, 3.532, 15.086], [4.535, 5.344, 21.238], [1.024, 4.051, 17.669], [8.081, 4.246, 17.692], [4.533, 1.346, 22.814], [9.787, 5.307, 23.199], [1.037, 8.068, 21.429], [2.787, 2.494, 23.252], [4.55, 4.27, 17.596], [6.284, 0.053, 23.185], [0.963, 6.978, 17.564], [2.787, 9.183, 21.709], [1.029, 0.098, 21.229], [6.289, 9.184, 21.712], [4.533, 0.093, 21.229], [9.817, 6.705, 19.446], [9.788, 9.188, 21.715], [9.788, 7.751, 23.247], [9.806, 4.231, 19.582], [4.538, 8.066, 21.423], [8.037, 0.097, 21.233], [4.539, 6.6, 22.819], [0.953, 0.353, 19.075], [8.018, 0.351, 19.112], [1.034, 1.346, 22.819], [2.984, 2.989, 17.681], [6.282, 2.494, 23.242], [1.076, 5.517, 19.042], [8.038, 5.603, 19.106], [9.679, 2.956, 17.97], [8.04, 6.6, 22.82], [6.404, 3.052, 15.826], [6.285, 3.934, 21.718], [2.786, 3.935, 21.725], [4.578, 5.422, 19.202], [2.648, 1.452, 19.038], [1.038, 6.602, 22.824], [9.785, 0.055, 23.19], [2.732, 2.61, 15.761], [3.099, 6.707, 18.816], [4.529, -1.22, 17.662], [9.787, 3.937, 21.726], [8.04, 5.346, 21.237], [2.64, 8.335, 17.765], [9.786, -1.054, 19.576], [6.315, -1.087, 19.536], [8.038, 2.82, 21.432], [8.041, 8.069, 21.427], [2.801, 4.234, 19.58], [2.787, 5.307, 23.195], [8.144, 6.996, 17.564], [2.783, 0.052, 23.18], [1.036, 2.821, 21.437], [6.29, 5.304, 23.19], [6.442, 8.221, 17.788], [2.688, -1.065, 19.517], [4.532, 2.817, 21.427], [8.035, 1.348, 22.819], [9.784, 2.497, 23.251], [4.546, 0.302, 19.059], [6.282, 1.414, 19.371], [1.033, 5.348, 21.241], [0.545, 2.902, 11.6], [5.124, 5.384, 12.49], [4.654, 7.828, 14.682], [5.591, 9.472, 14.244], [9.577, 3.526, 14.115], [1.131, 8.091, 13.931], [9.578, 4.436, 13.105], [6.725, 4.619, 14.046], [1.195, 1.555, 15.336], [0.492, 1.491, 17.186], [1.711, -0.184, 14.635], [7.444, 0.274, 13.777], [8.062, 1.732, 17.624], [5.781, 4.324, 13.13], [0.952, -1.04, 17.565], [2.511, 5.733, 11.726], [6.157, -0.068, 13.442], [4.624, 1.695, 17.586], [7.23, 3.719, 15.009], [1.833, 8.983, 14.693], [0.064, 2.599, 14.203]]}, "run_times": ["melt and quench of 2 cells with the learned potential PET-MAD, 64 runs (165 atoms): 3,891 to 7,274 s each on 4 vCPUs (AMD EPYC).", "r²SCAN relaxation, 127 runs (165 atoms): 132 to 909 s each on 16 vCPUs (AMD EPYC, Intel Xeon).", "HSE06 single point, 4 runs (165 atoms): 714 to 772 s each on 16 vCPUs (Intel Xeon)."]}